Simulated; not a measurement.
{"formula": "MnCr2S4", "space_group": "Fd-3m", "property": "phonon spectrum", "method": {"name": "harmonic phonons by finite displacements in r²SCAN", "program": "The DFT code for the forces and phonopy 4.13 for the interpolation, with our own scripts for the force constants and sums", "known_error": "In our tests of r²SCAN on magnetic insulators, mostly with a U, the highest optical frequency at Γ, without any longitudinal shift, was typically 1% from the measured one and at worst 35% (17 crystals), and the entropy, which lacks the spins' part, up to 22% too low (4)."}, "notes": ["The force constants are from frozen waves at 3 distinct wavevectors, on a superlattice that is at least 14 Å across.", "Its magnetic state has less symmetry than its space group, as has any distortion that comes with it, which can split modes, and where it makes two kinds of one named point, the softer is listed.", "The LO–TO splitting is from Born charges and ε∞ found by perturbation theory with PBEsol+U, on the crystal as relaxed in PBEsol+U, with a U of 2.8 eV on Cr and 3.9 eV on Mn, so the longitudinal modes and the highest frequency are less sure than the rest.", "The optical frequencies at Γ are without the shift of the longitudinal modes.", "The sums over the modes are given whether or not the crystal survives to each temperature, and leave out anharmonicity, thermal expansion and the spins' part.", "The forces are those of its calculated ferrimagnetic order at 0 K.", "An instability between the calculated wavevectors could be missed, as could a weak one to a uniform strain.", "The Debye temperature is that of a Debye spectrum with the same mean frequency, and can lie far from the usual one, which rests on the sound waves.", "The dispersion's lines are in the reciprocal axes of the conventional cell, and run from Γ up to the wave that doubles the primitive cell. A point with * is interpolated, which is least sure for the lowest branches, and can make a real mode imaginary. At ζ = 0 the longitudinal modes have their shift for that direction.", "The remaining notes are on the crystal's structure and ground state.", "r²SCAN can choose the wrong magnetic order, or give one to a crystal that really has none."], "caution": "The crystal's structure or ground state is in some doubt; see the notes after the results.", "structure": {"origin_choice": 2, "cell": {"a": 10.104}, "sites": [["Mn", "8a", 0.125, 0.125, 0.125], ["Cr", "16d", 0.5, 0.5, 0.5], ["S", "32e", 0.2612, 0.2612, 0.2612]], "relaxed_in": "r²SCAN", "starting_structure": "a measured one from the Crystallography Open Database"}, "values": {"has_imaginary_modes": false, "highest_frequency_cm-1": 382, "optical_frequencies_at_gamma_cm-1": [133, 133, 133, 137, 137, 137, 142, 142, 142, 206, 206, 234, 234, 234, 249, 249, 265, 265, 265, 283, 283, 283, 297, 297, 297, 299, 299, 301, 311, 311, 311, 345, 345, 345, 358, 363, 363, 363, 376], "highest_longitudinal_frequency_at_gamma_cm-1": 378, "frequencies_at_zone_boundary_cm-1": {"L": [69, 69, 101, 101, 122, 136, 138, 138, 153, 170, 176, 176, 185, 190, 190, 233, 233, 248, 248, 250, 270, 273, 273, 282, 282, 285, 296, 296, 300, 300, 312, 312, 312, 323, 343, 343, 351, 351, 355, 360, 379, 382], "X": [94, 94, 98, 98, 139, 139, 145, 145, 168, 169, 171, 171, 177, 177, 203, 203, 234, 234, 250, 251, 274, 274, 278, 282, 284, 284, 293, 295, 304, 304, 313, 313, 330, 332, 338, 338, 342, 355, 355, 355, 371, 372]}, "dispersion_cm-1": {"(ζ, 0, 0)": {"ζ = 0": [0, 0, 0, 133, 133, 133, 137, 137, 139, 142, 142, 142, 206, 206, 234, 234, 234, 249, 249, 265, 265, 267, 283, 283, 283, 297, 297, 297, 299, 299, 301, 311, 311, 328, 345, 345, 345, 358, 363, 363, 376, 378], "ζ = 1/2*": [56, 56, 93, 118, 118, 137, 140, 140, 145, 146, 155, 155, 192, 207, 226, 226, 241, 243, 250, 260, 261, 261, 267, 291, 291, 293, 295, 296, 296, 296, 309, 313, 313, 330, 342, 342, 348, 359, 359, 360, 371, 376], "ζ = 1": [94, 94, 98, 98, 139, 139, 145, 145, 168, 169, 171, 171, 177, 177, 203, 203, 234, 234, 250, 251, 274, 274, 278, 282, 284, 284, 293, 295, 304, 304, 313, 313, 330, 332, 338, 338, 342, 355, 355, 355, 371, 372]}, "(ζ, ζ, 0)": {"ζ = 0": [0, 0, 0, 133, 133, 133, 137, 137, 139, 142, 142, 142, 206, 206, 234, 234, 234, 249, 249, 265, 265, 267, 283, 283, 283, 297, 297, 297, 299, 299, 301, 311, 311, 328, 345, 345, 345, 358, 363, 363, 376, 378], "ζ = 1/2*": [65, 81, 104, 111, 129, 134, 137, 142, 142, 151, 155, 181, 183, 207, 219, 222, 223, 245, 249, 250, 257, 276, 277, 281, 288, 291, 296, 296, 299, 299, 310, 310, 316, 329, 343, 345, 346, 350, 356, 363, 375, 377], "ζ = 1": [94, 94, 98, 98, 139, 139, 145, 145, 168, 169, 171, 171, 177, 177, 203, 203, 234, 234, 250, 251, 274, 274, 278, 282, 284, 284, 293, 295, 304, 304, 313, 313, 330, 332, 338, 338, 342, 355, 355, 355, 371, 372]}, "(ζ, ζ, ζ)": {"ζ = 0": [0, 0, 0, 133, 133, 133, 137, 137, 139, 142, 142, 142, 206, 206, 234, 234, 234, 249, 249, 265, 265, 267, 283, 283, 283, 297, 297, 297, 299, 299, 301, 311, 311, 328, 345, 345, 345, 358, 363, 363, 376, 378], "ζ = 1/4*": [42, 42, 90, 119, 119, 127, 139, 139, 144, 147, 156, 156, 202, 202, 235, 235, 237, 241, 248, 248, 267, 267, 277, 287, 287, 292, 294, 294, 299, 299, 306, 311, 311, 328, 344, 344, 351, 358, 358, 358, 377, 380], "ζ = 1/2": [69, 69, 101, 101, 122, 136, 138, 138, 153, 170, 176, 176, 185, 190, 190, 233, 233, 248, 248, 250, 270, 273, 273, 282, 282, 285, 296, 296, 300, 300, 312, 312, 312, 323, 343, 343, 351, 351, 355, 360, 379, 382]}}, "density_of_states": {"bin_width_cm-1": 20, "percent_of_modes": [0, 0, 1, 2, 2, 4, 7, 7, 4, 4, 4, 5, 7, 6, 16, 8, 4, 11, 7, 0]}, "mean_frequency_cm-1": 245, "mean_frequency_by_element_cm-1": {"Mn": 174, "Cr": 236, "S": 268}, "debye_temperature_of_the_mean_frequency_K": 471, "widest_gap_cm-1": 0, "zero_point_energy_meV_per_atom": 45.7, "vibrational_free_energy_meV_per_atom": {"50 K": 45, "100 K": 44, "200 K": 32, "298 K": 11, "600 K": -93, "1000 K": -290}, "vibrational_entropy_J_per_K_mol_atoms": {"50 K": 1.3, "100 K": 5.7, "200 K": 16.2, "298 K": 24.4, "600 K": 40.7, "1000 K": 53.2}, "isochoric_heat_capacity_J_per_K_mol_atoms": {"50 K": 3.2, "100 K": 10.5, "200 K": 19.1, "298 K": 22.0, "600 K": 24.2, "1000 K": 24.7}, "isochoric_specific_heat_at_298_K_J_per_g_K": 0.536, "mean_on_site_force_constant_N_per_m": {"Mn": 118, "Cr": 193, "S": 148}, "rms_displacement_along_one_axis_at_298_K_Å": {"Mn": 0.089, "Cr": 0.076, "S": 0.082}, "rms_displacement_along_one_axis_at_0_K_Å": {"Mn": 0.046, "Cr": 0.041, "S": 0.048}}, "ground_state": {"method": "r²SCAN", "program": "dft", "energy_above_hull_meV_per_atom": 0, "magnetic_order": "ferrimagnetic"}, "notes_on_the_results": {"notes": ["The zone's boundary is listed only where a wave doubles the cell. The softest mode there has 46% of its kinetic energy on S, 39% on Cr and 16% on Mn, and moves the atoms mostly across the wavevector.", "The spectrum has no gap wider than 6 cm⁻¹.", "The remaining notes are on the crystal's structure and ground state.", "Without a U, the gap in r²SCAN of a compound with moments on an open d shell can be several times too narrow."]}, "run_times": {"this_property": ["r²SCAN single point (14 atoms, 128 k-points, spin-polarised): 28 s on 4 vCPUs (AMD EPYC).", "r²SCAN single point, 24 runs (spin-polarised): from 24 s (14 atoms, 128 k-points) to 79 s (28 atoms, 64 k-points) on 16 vCPUs (AMD EPYC), summing to 24 min.", "PBEsol+U single point, 2 runs (14 atoms, spin-polarised): 11 s (4×4×4 k-mesh) and 21 s (6×6×6 k-mesh) on 4 vCPUs (AMD EPYC).", "PBEsol+U relaxation (14 atoms, 4×4×4 k-mesh, spin-polarised, 5 steps): 18 s on 4 vCPUs (AMD EPYC).", "PBEsol+U single point with band energies, 2 runs (14 atoms, 6×6×6 k-mesh, spin-polarised): 21 s (bands at 10 k-points) and 28 s (bands at 21 k-points) on 4 vCPUs (AMD EPYC).", "PBEsol+U DFPT permittivity and Born charges with their ground state (14 atoms, 5×5×5 k-mesh, 6×6×6 k-mesh for the field's response in a reduced basis, spin-polarised): 2.2 min on 16 vCPUs (AMD EPYC).", "phonopy, phonon spectrum and thermal properties from given force constants (14 atoms): 2 s on 4 vCPUs (AMD EPYC).", "phonopy, phonon density of states from given force constants (14 atoms): 2 s on 4 vCPUs (AMD EPYC).", "phonopy, phonon dispersion from given force constants (14 atoms): 2 s on 4 vCPUs (AMD EPYC).", "Together these used 7.0 vCPU-hours."]}}